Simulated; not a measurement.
{"formula": "CaSn0.25Zr0.75O3", "space_group": "Pnma", "property": "random alloy", "of": {"alloy": "CaSn1-xZrxO3", "x": 0.75}, "method": {"name": "r²SCAN on a special quasirandom cell of 120 atoms, at 0 K and without the entropy of mixing; the gap is HSE06's without spin–orbit coupling, self-consistent on one k-point, plus what a dense mesh adds in the end members, and with degenerate band edges averaged", "program": "The DFT code, and icet 4.0 for the arrangement", "known_error": "In our tests on seven alloys with a gap and no moments, whose interaction parameters were between 0 and 0.25 eV, those lay 0.03 eV from measured or fitted values on average, usually above."}, "notes": ["In our tests two codes' mixing energies differed by up to 1.3 meV per atom, which here would be 0.03 eV in the interaction parameter.", "The distances are means over each shared site's 6 nearest atoms."], "structure": {"cell": {"a": 5.749, "b": 7.986, "c": 5.563}, "sites": [["Ca", "4c", 0.0518, 0.25, 0.4863], [{"Sn": 0.25, "Zr": 0.75}, "4a", 0, 0, 0], ["O", "4c", 0.4596, 0.25, 0.6062], ["O", "8d", 0.2008, 0.5562, 0.698]], "relaxed_in": "r²SCAN", "starting_structure": "one between the relaxed CaSnO3 and CaZrO3, both begun in the structure of CaSnO3, which is a measured one from the Crystallography Open Database"}, "values": {"band_gap_eV": null, "end_members_gaps_in_this_structure_eV": {"CaSnO3": 4.19, "CaZrO3": 5.64}, "mixing_energy_meV_per_atom": -2.5, "interaction_parameter_eV_per_shared_site": -0.067, "formation_energy_eV_per_atom": -3.323, "density_g_per_cm3": 4.84, "volume_Å3_per_atom": 12.77, "volume_above_vegards_law_percent": 0.1, "mean_nearest_neighbour_distances_Å": {"Sn–O": 2.07, "Zr–O": 2.1}}, "ground_state": {"method": "r²SCAN", "program": "dft", "energy_above_hull_meV_per_atom": 1}, "notes_on_the_results": {"notes": ["Its gap in HSE06 has no value. Taken as they stand, this cell's levels give 5.86 eV, but that is 0.6 eV above the line between the end members' gaps, and so small a cell probably lacks the clusters that would narrow it.", "Among measured and predicted phases the hull is of CaZrO3 (Pnma) and Ca2ZrSnO6 (P2_1/c), and lies 3 meV per atom below the end members in this structure, from which the mixing energy is taken.", "The structure is the supercell's average, in CaSnO3's symmetry, and the atoms lie up to 0.05 Å from its sites. A learned potential took the relaxation's first steps, and DFT finished it.", "The formation energy is relative to fcc Ca, grey Sn, ω-Zr (lower in r²SCAN than its usual form) and O₂ molecules."]}, "run_times": {"this_property": ["r²SCAN single point, 3 runs (20 atoms): from 10 s (36 k-points, spin-polarised) to 52 s (150 k-points) on 4 vCPUs, summing to 72 s.", "r²SCAN relaxation (20 atoms, 36 k-points, 5 steps): 17 s on 4 vCPUs (Intel Xeon).", "r²SCAN single point with band energies (20 atoms, 36 k-points, bands at 71 k-points): 7 s on 16 vCPUs (AMD EPYC).", "r²SCAN single point with band energies (20 atoms, 36 k-points, bands at 8 k-points): 17 s on 4 vCPUs (Intel Xeon).", "r²SCAN+SOC single point with band energies (20 atoms, 24 k-points, bands at 13 k-points): 12 s on 16 vCPUs (AMD EPYC).", "The learned potential PET-MAD, first guess at the structure, which DFT may not use (20 atoms): 12 s on 4 vCPUs (Intel Xeon).", "r²SCAN single point, 5 runs (20 atoms): from 9 s (48 k-points) to 20 s (150 k-points) on 4 vCPUs (AMD EPYC), summing to 67 s.", "r²SCAN relaxation, 2 runs (20 atoms): 14 s (36 k-points, 4 steps) and 15 s (24 k-points, 5 steps) on 4 vCPUs (AMD EPYC).", "r²SCAN relaxation (120 atoms, 2×2×2 k-mesh, 6 steps): 93 s on 16 vCPUs (AMD EPYC).", "r²SCAN single point with band energies, 2 runs: 12 s (20 atoms, 36 k-points, bands at 72 k-points) and 25 s (120 atoms, 1 k-point, bands at 4 k-points) on 16 vCPUs (AMD EPYC).", "r²SCAN single point with band energies, 3 runs (20 atoms): from 5 s (6 k-points, bands at 4 k-points) to 12 s (36 k-points, bands at 15 k-points) on 4 vCPUs (AMD EPYC), summing to 22 s.", "The learned potential PET-MAD, relaxations of the shaken end members, with the choice of their supercell (120 atoms): 42 s on 4 vCPUs (Intel Xeon).", "HSE06 single point with band energies, 4 runs (20 atoms, bands at 4 k-points): from 12 s (24 k-points) to 37 s (6 k-points) on 16 vCPUs (AMD EPYC), summing to 88 s.", "icet and the learned potential PET-MAD, search for a special quasirandom structure, and its relaxation to start DFT from (120 atoms): 35 s on 4 vCPUs (Intel Xeon).", "r²SCAN+SOC single point with band energies, 2 runs (20 atoms, 6 k-points, bands at 4 k-points): 12 to 13 s each on 4 vCPUs (AMD EPYC).", "HSE06 single point with unfolded bands (120 atoms, 1 k-point, bands at 4 k-points): 27 min on 16 vCPUs (AMD EPYC).", "Together these used 8.5 vCPU-hours.", "Of these, the runs added for a random alloy's supercell (methods run: r²SCAN, a learned potential, HSE06, r²SCAN+SOC) used 8.4 vCPU-hours.", "A calculation may also rest on runs that weren't added for it.", "Its runs, timed or not, include those on its pure end members."]}}